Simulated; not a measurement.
{"formula": "TlLuS2", "space_group": "R-3m", "property": "large polarons", "method": {"name": "r²SCAN, by Fröhlich's model and Feynman's solution of it, from the band masses, the Born charges and the vibrations at Γ", "program": "dft", "known_error": "In our tests on six simple semiconductors and halides, the electrons' coupling lay within 20% of the value that follows from measurements in five (listed by Devreese, arXiv:cond-mat/0004497) and was half of it in CuCl (whose measured phonon we took from memory), and holes, edges of d or f bands and compounds of Pb, Bi or Po weren't tested."}, "notes": ["Spin–orbit coupling is left out. Where an edge is made of the levels of Tl, other than s levels, it can change that carrier's mass severalfold, and the other values change with the mass.", "Masses are in electron masses, at the polar phonons' energy from each band edge, and α is the Fröhlich coupling. The model leaves out short-range forces, which can trap a carrier whatever its α.", "Here k is in the reciprocal vectors of the cell that is given.", "The remaining notes are on the crystal's structure and ground state.", "The gap in r²SCAN is typically 20 to 30% too narrow, by our tests.", "With spin–orbit coupling a gap in r²SCAN is usually too narrow, so it needn't be nearer the real one than the gap without."], "caution": "Some of these results are doubtful; see the notes after them.", "values": {"electron_frohlich_coupling": 2.29, "electron_polaron_binding_meV": 64, "electron_polaron_mass_m_e": 1.3, "hole_frohlich_coupling": 1.56, "hole_polaron_binding_meV": 43, "hole_polaron_mass_m_e": 0.49, "mean_longitudinal_polar_phonon_meV": 27}, "structure": {"cell": {"a": 3.924, "c": 22.548}, "sites": [["Tl", "3a", 0, 0, 0], ["Lu", "3b", 0, 0, 0.5], ["S", "6c", 0, 0, 0.2314]], "relaxed_in": "r²SCAN", "starting_structure": "a calculated one from the Materials Project"}, "ground_state": {"method": "r²SCAN", "program": "dft", "energy_above_hull_meV_per_atom": 0, "magnetic_order": "none"}, "notes_on_the_results": {"notes": ["ε∞ is 6.72 and ε₀ is 24.3, and 1/ε∞ − 1/ε₀, as a mean over directions, is 0.107. The longitudinal polar modes that screen most lie between 11 and 36 meV. One mean stands for them only roughly.", "Electrons, at the zone-boundary point k = (0, 0.5, 1): the conductivity mass is 0.84, and α uses ⟨√m⟩² = 0.85. Summed over the polar modes, α is 2.29, and with a mean phonon of 27 meV the length √(ħ/2mω) is 12.9 Å. The polaron is bound by 63.6 meV, and its mass is 1.3.", "Holes, at the zone-boundary point k = (0, 0, 1.5): the conductivity mass is 0.35, and α uses ⟨√m⟩² = 0.40. Summed over the polar modes, α is 1.56, and with a mean phonon of 27 meV the length √(ħ/2mω) is 18.8 Å. The polaron is bound by 43.1 meV, and its mass is 0.49. With the band's anisotropy, the coupling is taken to add to the polaron's mass as α = 1.87 would in a round band. By direction and band, the masses run from about 0.17 to 0.68 or more, so one mass stands for them only roughly.", "With so narrow a calculated gap, ε∞ and a light band's mass can be far off, and the polarons' values with them."]}, "run_times": {"this_property": ["r²SCAN DFPT Γ-point phonons, permittivity and Born charges with their ground state (4 atoms, 196 k-points, further k-points of its own for the field's response): 44 s on 4 vCPUs (AMD EPYC).", "r²SCAN single point with band energies, 2 runs (4 atoms, 100 k-points): 7 s (bands at 56 k-points) and 9 s (bands at 98 k-points) on 4 vCPUs (AMD EPYC).", "Together these used 4.0 vCPU-minutes."]}}